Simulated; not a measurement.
{"formula": "MgTi2Ir2CuAl2", "space_group": "P-4m2", "property": "Mössbauer parameters", "of": {"nucleus": "193Ir"}, "method": {"name": "r²SCAN", "program": "dft", "known_error": "These runs use's own PAW data, which differ from the ground state's."}, "notes": ["Spin–orbit coupling is left out, which can move the gradients at and beside Ir. In our tests it moved some heavy elements' by next to nothing, and Bi's in Bi₂Se₃ by over half."], "values": {"sites": {"Ir1": {"isomer_shift_mm_per_s": 1.11, "quadrupole_splitting_mm_per_s": 2.93, "Vzz_1e21_V_per_m2": 19.0, "asymmetry": 0, "Vzz_axis": "along c"}, "Ir2": {"isomer_shift_mm_per_s": 1.37, "quadrupole_splitting_mm_per_s": -2.48, "Vzz_1e21_V_per_m2": -16.1, "asymmetry": 0, "Vzz_axis": "along c"}}, "mean_isomer_shift_mm_per_s": 1.24}, "structure": {"cell": {"a": 4.337, "c": 6.159}, "sites": [["Mg", "1a", 0, 0, 0], ["Ti", "2g", 0, 0.5, 0.257], ["Ir", "1b", 0.5, 0.5, 0], ["Ir", "1d", 0, 0, 0.5], ["Cu", "1c", 0.5, 0.5, 0.5], ["Al", "2g", 0, 0.5, 0.7398]], "relaxed_in": "r²SCAN", "starting_structure": "a calculated one from the Open Quantum Materials Database"}, "ground_state": {"method": "r²SCAN", "program": "dft", "energy_above_hull_meV_per_atom": 43, "magnetic_order": "none"}, "notes_on_the_results": {"notes": ["The parameters are for atoms at rest. Velocities are for the γ ray of 73 keV. The splitting has the sign of eQVzz, for the ground level's tabulated quadrupole moment Q of +751 mb (Stone, IAEA, INDC(NDS)-0833, 2021). A site's number counts its element's sites in the structure's order.", "By Löwdin's projections in the DFT code, Ir1's d orbitals hold 8.12 electrons, and dxy + dx²−y² − (dxz + dyz)/2 − dz² is +0.01, with z along the axis of Vzz; Ir2's d orbitals hold 8.12 electrons, and dxy + dx²−y² − (dxz + dyz)/2 − dz² is 0.00, with z along the axis of Vzz. These counts move charge from anions to cations, so they compare only between sites with like neighbours, and to about 0.03 electron. A positive imbalance makes Vzz more positive, but uneven p orbitals, which aren't counted, often outweigh it.", "The isomer shift is against Ir metal, from the density at the nucleus by a straight line that is fitted to the measured shifts of 7 sites. So few sites make the known error itself unsure, and five of them are complex ions, which we calculated in salts of our own choice."]}, "run_times": {"this_property": ["r²SCAN single point with electric field gradients (8 atoms, 3,388 k-points): 46 s on 4 vCPUs (Intel Xeon).", "r²SCAN single point with electric field gradients on a coarser k-mesh as a check (8 atoms, 1,694 k-points): 33 s on 4 vCPUs (Intel Xeon).", "r²SCAN single point (8 atoms, 768 k-points): 36 s on 4 vCPUs (AMD EPYC).", "Together these used 7.7 vCPU-minutes."]}}